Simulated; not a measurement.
{"formula": "ScMgSn3", "space_group": "Pbcm", "property": "relaxed structure and formation energy", "method": {"name": "r²SCAN", "program": "dft", "known_error": "On alloys and other crystals with few anions or none in our tests, it missed measured formation enthalpies by 0.05 eV per atom and volumes by 1.5% on average. Its competing phases and elements may have used any of our builds. Put on one zero, their energies agreed within 0.13 meV per atom in nine of ten, but about one magnetic run in fifty ended in another state."}, "notes": ["A learned potential took the relaxation's first steps, and DFT finished it. No distortion of lower symmetry was looked for, except any that an order of spins or orbitals brings, so the crystal may be unstable against one.", "The values with spin–orbit coupling rest on a further run, with no atom moved. All the others leave it out.", "The hull is built from a list of measured and predicted phases of these elements, in the same method. Most of those were relaxed by a learned potential and then loosely by DFT, which in a few left the potential's cell as it was.", "In our tests the cohesive energies of 22 transition metals missed by 0.4 eV per atom on average, and a compound carries its elements' errors in proportion.", "The states at the Fermi level are averaged over about 0.1 eV.", "A label such as Sn1 counts that element's sites, in the structure's order.", "The formation energy is relative to hcp Sc (ferromagnetic in r²SCAN, unlike the real metal; the moments lower that metal by about 40 meV per Sc atom), hcp Mg and grey Sn.", "Our list of phases has no other structure of this formula, so none was compared.", "r²SCAN puts grey tin, the reference for Sn, about 0.1 eV per atom too far below white tin, the metal (against the real difference in Mehl et al., arXiv:2010.07168). So a metal's formation energy can be about 0.1 eV too high for each Sn atom, as our fit to measured intermetallics also finds, with a wide scatter. That changes its energy above the hull only where elemental Sn is a competing phase."], "values": {"formation_energy_eV_per_atom": -0.293, "energy_above_hull_meV_per_atom": 69, "cohesive_energy_eV_per_atom": 3.4, "band_gap_eV": 0.0, "states_at_fermi_level_per_eV_per_atom": 0.45, "unenhanced_sommerfeld_coefficient_mJ_per_K2_per_mol_of_atoms": 1.07, "density_g_per_cm3": 5.97, "volume_Å3_per_atom": 23.66, "magnetic_order": "none", "formation_energy_with_spin_orbit_eV_per_atom": -0.293, "band_gap_with_spin_orbit_eV": 0.0, "states_at_fermi_level_with_spin_orbit_per_eV_per_atom": 0.44, "dimensions_of_bonding": 3, "is_polar": false, "nearest_neighbours_Å": {"Sn–Sn": 2.98, "Mg–Sn": 3.0, "Sc–Sn": 3.03}, "neighbours": {"Sc": "9 Sn at 3.03 to 3.21 Å and 2 Mg at 3.32 Å", "Mg": "8 Sn (6 at 3.00 to 3.13 and 2 at 3.65 Å), 2 Mg at 3.09 Å and 2 Sc at 3.32 Å", "Sn1": "8 Sn (4 at 3.00 to 3.09 and 4 at 3.55 to 3.59 Å) and 4 Sc (2 at 3.19 and 2 at 3.21 Å) [distorted cuboctahedron]", "Sn2": "5 Sn (1 at 2.98, 2 at 3.55 and 2 at 3.59 Å), 2 Mg at 3.00 Å and 4 Sc (1 at 3.03, 1 at 3.04 and 2 at 3.13 Å)", "Sn3": "3 Sn (1 at 2.98 and 2 at 3.14 Å), 6 Mg (2 at 3.04, 2 at 3.13 and 2 at 3.65 Å) and 1 Sc at 3.14 Å"}, "lowest_mixture_of_other_formulas": [{"formula": "ScSn2", "space_group": "I4_1/amd", "share_of_atoms": 0.6, "formation_energy_eV_per_atom": -0.473, "structure_is_from": "the Materials Project"}, {"formula": "Mg2Sn", "space_group": "Fm-3m", "share_of_atoms": 0.3, "formation_energy_eV_per_atom": -0.26, "structure_is_from": "the Materials Project"}, {"formula": "Sn", "share_of_atoms": 0.1}], "energy_above_that_mixture_meV_per_atom": 69}, "structure": {"cell": {"a": 12.77, "b": 5.999, "c": 6.176}, "sites": [["Sc", "4d", 0.1855, 0.0054, 0.25], ["Mg", "4c", 0.3851, 0.25, 0], ["Sn", "4c", 0.9995, 0.25, 0], ["Sn", "4d", 0.2233, 0.5049, 0.25], ["Sn", "4d", 0.4112, 0.7992, 0.25]], "relaxed_in": "r²SCAN", "before_relaxation": {"source": "a calculated one from the Alexandria database", "space_group": "Pbcm", "cell": {"a": 12.791, "b": 6.047, "c": 6.183}, "sites": [["Sc", "4d", 0.1861, 0.0052, 0.25], ["Mg", "4c", 0.3834, 0.25, 0], ["Sn", "4c", 0.9992, 0.25, 0], ["Sn", "4d", 0.2219, 0.507, 0.25], ["Sn", "4d", 0.4132, 0.8022, 0.25]]}}, "notes_on_the_results": {"notes": ["The relaxed crystal is itself among the listed phases, one from Alexandria.", "No lower state came from starting with parallel or opposed spins."]}, "run_times": {"relaxation_and_ground_state": ["The learned potential PET-MAD, first guess at the structure, which DFT may not use (20 atoms): 17 s on 4 vCPUs (AMD EPYC).", "r²SCAN single point, 2 runs (20 atoms): 33 s (64 k-points, light settings) and 40 s (24 k-points, spin-polarised) on 4 vCPUs (Intel Xeon).", "r²SCAN single point, 8 runs: from 19 s (20 atoms, 196 k-points) to 39 s (40 atoms, 32 k-points, spin-polarised, light settings) on 16 vCPUs (Intel Xeon), summing to 3.7 min.", "r²SCAN relaxation, 2 runs (20 atoms): 23 s (196 k-points, 4 steps) and 35 s (100 k-points, 6 steps) on 16 vCPUs (Intel Xeon).", "r²SCAN single point with band energies (20 atoms, 100 k-points, bands at 110 k-points): 29 s on 16 vCPUs (Intel Xeon).", "r²SCAN single point with density of states (20 atoms, 75 k-points, 600-point k-mesh for the density of states): 33 s on 16 vCPUs (Intel Xeon).", "r²SCAN+SOC single point with density of states (20 atoms, 75 k-points, 600-point k-mesh for the density of states): 3.0 min on 16 vCPUs (Intel Xeon).", "Together these used 2.4 vCPU-hours."]}}